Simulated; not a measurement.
{"formula": "Mn2HfTe4", "space_group": "C2/m", "property": "effective masses", "method": {"name": "r²SCAN+rVV10 without spin–orbit coupling or phonons, as the bare bands' conductivity masses, averaged over each edge's carriers at 300 K", "program": "The DFT code and BoltzTraP2 26.3.1", "known_error": "We have no test on magnets, whose masses depend strongly on the functional."}, "notes": ["A carrier's mass is the harmonic mean over directions.", "The distance to the next band is the least at one k-point, among the states within 0.1 eV of the edge.", "The moments are held in their order, which a real crystal may have lost at 300 K. Another order, even of nearly the same energy, can halve or double a heavy mass.", "Coordinates of k are in the reciprocal axes of the conventional cell.", "The remaining notes are on the crystal's structure and ground state.", "r²SCAN+rVV10 can choose the wrong magnetic order, or give one to a crystal that really has none."], "caution": "Some of these results are doubtful; see the notes after them.", "values": {"electron_mass_mₑ": 0.25, "electron_masses_by_direction_mₑ": {"along b": 0.11, "at 2° from a": 0.4, "at 2° from the normal to the ab plane": 9.1}, "electron_density_of_states_mass_mₑ": 0.7, "effective_density_of_conduction_states_at_300_K_per_cm3": 1.5e+19, "conduction_bottom_at": "zone-boundary point k = (0, 0, 0.5)", "distance_to_the_next_conduction_band_of_its_spin_eV": 0.88, "hole_mass_mₑ": 0.44, "hole_masses_by_direction_mₑ": {"along a": 0.28, "along b": 0.36, "normal to the ab plane": 2.5}, "hole_density_of_states_mass_mₑ": 2.4, "effective_density_of_valence_states_at_300_K_per_cm3": 9.2e+19, "valence_top_at": "near k = (0.05, 0.02, −0.13)", "distance_to_the_next_valence_band_of_its_spin_eV": 0.0}, "structure": {"cell": {"a": 14.622, "b": 4.045, "c": 7.173, "beta": 117.59}, "sites": [["Mn", "4i", 0.2598, 0, 0.3059], ["Hf", "2a", 0, 0, 0], ["Te", "4i", 0.1124, 0, 0.4475], ["Te", "4i", 0.3654, 0, 0.0301]], "relaxed_in": "r²SCAN+rVV10", "starting_structure": "a calculated one from the Alexandria database"}, "ground_state": {"method": "r²SCAN+rVV10", "program": "dft", "energy_above_hull_meV_per_atom": 57, "magnetic_order": "antiferromagnetic"}, "notes_on_the_results": {"notes": ["Spin–orbit coupling, which is left out, takes much of r²SCAN+rVV10's gap, so the real masses may be far from these, and even several times lighter.", "The valence band comes within 0.02 eV of its top at the zone-boundary point k = (0, 0, 0.5) too.", "HSE06 puts the valence top at Γ, so the holes' masses may differ from these.", "The gap of these bands, 0.12 eV, is well under HSE06's, 0.33, so a light band's mass is probably too light.", "The real crystal may be a metal, without these band edges.", "The remaining notes are on the crystal's structure and ground state.", "Calculated moments can open a gap as narrow as this crystal's in one that is really a metal, as r²SCAN's do in TaSe₂, though a real gap may also be wider."]}, "run_times": {"this_property": ["r²SCAN+rVV10 single point with band energies, 6 runs (7 atoms, 243 k-points, spin-polarised): from 14 s (bands at 1 k-point) to 50 s (bands at 320 k-points) on 16 vCPUs (AMD EPYC), summing to 3.0 min.", "BoltzTraP2, band interpolation and Boltzmann transport (7 atoms, 8 bands, 574 irreducible k-points): 10 s on 4 vCPUs (AMD EPYC).", "Together these used 48 vCPU-minutes."]}}